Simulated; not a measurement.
{"formula": "CH3KN2O", "space_group": "Pbca", "property": "lattice thermal conductivity", "of": {"temperature_K": 600}, "method": {"name": "the phonons' Boltzmann equation with three-phonon, four-phonon and isotope scattering, and wave-like tunnelling between branches, on forces from r²SCAN+rVV10", "program": "The DFT code, phono3py 4.13 and FourPhonon 1.3, with our own scripts for the force constants", "known_error": "In our tests near 300 K, some in PBEsol, crystals that were too anharmonic for this method or had imaginary modes came out at 0.3 to 4 times the measured value."}, "notes": ["The crystal is taken as perfectly ordered, and any mixing of its elements on one kind of site, as in a solid solution, would usually lower the conductivity, and greatly if their masses differ widely.", "An element's sites are numbered in the order in which the structure lists them.", "Wavevectors q are in the reciprocal axes of the conventional cell.", "The remaining notes are on the crystal's structure and ground state.", "The gap in r²SCAN+rVV10 is typically 20 to 30% too narrow, by our tests."], "caution": "Some of these results are doubtful; see the notes after them.", "values": {"conductivity_W_per_m_K": null}, "structure": {"cell": {"a": 7, "b": 7.096, "c": 13.443}, "sites": [["K", "8c", 0.1036, 0.046, 0.1913], ["C", "8c", 0.1157, 0.2124, 0.4042], ["O", "8c", 0.0365, 0.6237, 0.1229], ["N", "8c", 0.155, 0.2089, 0.5054], ["N", "8c", 0.2206, 0.1928, 0.8401], ["H", "8c", 0.108, 0.0918, 0.5422], ["H", "8c", 0.167, 0.6328, 0.8763], ["H", "8c", 0.2156, 0.7417, 0.0279]], "relaxed_in": "r²SCAN+rVV10", "starting_structure": "a calculated one from the Materials Project"}, "ground_state": {"method": "r²SCAN+rVV10", "program": "dft", "energy_above_hull_meV_per_atom": 31, "magnetic_order": "none"}, "notes_on_the_results": {"notes": ["The conductivity isn't settled, since the calculation gives its phonons a mean width of 26.4% of their frequencies, counting none as over 100%, which is too wide for the method, whose limit is 8%. That width may be the method's error, since the crystal has stiff bonds, with phonons up to 3481 cm⁻¹, and where such bonds swing, as in a molecular ion, this method can overstate four-phonon scattering. Without four-phonon scattering, whose calculated rates are unsure once they are so high, the mean width would be 7.0%. The fitted force constants give no imaginary phonon.", "The solution itself came to 1.48 W/(m K), as a mean over directions. That and the figures below may be far off, and count as no values. In our tests, crystals that were too anharmonic mostly came out at 0.4 to 0.9 times their measured conductivities, but CuI at 4 times. The force constants were fitted to the forces in 36 randomly displaced supercells, with Born charges found by perturbation theory with r²SCAN.", "By direction, the solution came to 1.79 W/(m K) along a, 1.31 along b and 1.33 along c.", "The heat capacity is 2.71 MJ/(m³ K). In displacements as large as classical thermal motion's, the cubic forces are 20% of the harmonic ones. The strongest bonds set that figure, which says little of a loosely held atom. Over all the modes, most of which carry little heat, the phonons' widths are on average 26.4% of their frequencies, and would be 7.0% without four-phonon scattering. Four-phonon collisions make 39% of the scattering of those that carry the heat.", "Half of the heat is carried by phonons below 44 cm⁻¹, and nine tenths below 153, in a spectrum that reaches 3481 and whose widest gap runs from 1693 to 3301. Half is carried by free paths of over 2.1 nm, in modes that hold 0.63% of the heat capacity. Half is carried by phonons that are faster than 2.3 km/s, and half by those that live longer than 0.90 ps. These medians follow whichever modes still carry the heat, so more scattering can raise them.", "By frequency, in steps of 25 cm⁻¹ from zero, the shares of the heat are 7, 50, 20, 7, 4, 1, 2, 1, 2 and 1%, with 4% above 250. By branch, counted from the lowest at each wavevector, the first 6 carry 21, 27, 12, 6, 7 and 3%, and the other 186 together 24%.", "These are the 8 modes with the largest shares of the heat on this mesh of 75 wavevectors, each with its number of equivalent wavevectors, its frequency, speed and lifetime, and their joint share: branch 2 at q = (1/5, 1/5, 1/3), ×8, 39 cm⁻¹, 2.3 km/s, 1.4 ps, 3.9%; branch 2 at q = (1/5, 0, 0), ×2, 28 cm⁻¹, 2.8 km/s, 2.7 ps, 3.9%; branch 3 at q = (0, 1/5, 0), ×2, 39 cm⁻¹, 3.8 km/s, 1.4 ps, 3.8%; branch 2 at q = (0, 1/5, 1/3), ×4, 37 cm⁻¹, 2.9 km/s, 1.5 ps, 3.8%; branch 2 at q = (0, 1/5, 0), ×2, 27 cm⁻¹, 2.8 km/s, 2.6 ps, 3.8%; branch 2 at q = (1/5, 1/5, 0), ×4, 38 cm⁻¹, 2.6 km/s, 1.7 ps, 3.5%; branch 2 at q = (0, 0, 1/3), ×2, 25 cm⁻¹, 2.9 km/s, 2.3 ps, 3.2%; branch 1 at q = (1/5, 0, 0), ×2, 25 cm⁻¹, 2.5 km/s, 2.4 ps, 2.9%. The modes nearest Γ also stand for the longer waves that the mesh misses, so their shares, and those of the lowest frequencies, depend on the mesh. The four-phonon rates are sampled at random, so the lifetime and share of a mode that is scattered mostly that way can be far off.", "It would be 11% higher without four-phonon scattering, the same with one isotope of each element, and the same by relaxation times, which treat every collision as resisting the flow. Tunnelling between modes gives 88% of it, or 1.3 W/(m K), which is left out of the shares of the heat above. Our own correction for the longest sound waves, which phono3py's mesh samples poorly, gives 2% of the conductivity. In grains of 100 nm, whose walls scatter every phonon, it is 1.47 W/(m K), or 99% as much. That includes 1.3 W/(m K) of tunnelling, which was calculated again with the walls' scattering added to the modes' widths. Of the heat in those grains, tunnelling aside, half is carried below 46 cm⁻¹ and nine tenths below 158, and the lowest three branches carry 59%. With tunnelling, the conductivity within such a grain is 1.79 W/(m K) along a, 1.30 along b and 1.33 along c. Tunnelling isn't calculated again for the mean values without four-phonon scattering and with one isotope of each element, but is held at 1.3 W/(m K).", "By the fitted force constants, the lowest optical mode at Γ is 56 cm⁻¹, moving the atoms mostly along b, with 64% of its kinetic energy on K and 22% on N (21% on N2); and the lowest mode of the waves that double the cell, at q = (0, 0, 1/2), is 30 cm⁻¹, moving the atoms mostly along b, with 41% of its kinetic energy on K, 27% on N (14% on N2 and 13% on N1), 18% on O and 11% on C. Under 40 cm⁻¹ the fit can be off by tens of cm⁻¹, and can hide a weak instability. A mode can be low because its atoms are heavy, so these shares needn't show which atom is held most loosely.", "At 600 K its phonons are strongly damped. Heat then also shifts their frequencies, which is left out, and can change the value by a third or more. The widths and the four-phonon share may be too high, and the conductivity too low, since the crystal has stiff bonds, with phonons up to 3481 cm⁻¹, and where such bonds swing, as in a molecular ion, this method can overstate four-phonon scattering. Hydrogen's zero-point motion is large, and its effect on the force constants is left out. In our test, r²SCAN gave LiH 1.5 times its measured conductivity, and NaH 3 times a pressed pellet's.", "A separate calculation of its harmonic spectrum, by frozen waves, found no imaginary mode at its own wavevectors."]}, "run_times": {"this_property": ["Drawing of randomly displaced supercells: 8 s on 4 vCPUs (AMD EPYC).", "r²SCAN+rVV10 single point, 40 runs: from 11 s (192 atoms, 2 k-points) to 72 s (320 atoms, 6 k-points) on 16 vCPUs, summing to 16 min.", "r²SCAN DFPT permittivity and Born charges with their ground state (64 atoms, 18 k-points, further k-points of its own for the field's response): 29 s on 16 vCPUs (AMD EPYC).", "phono3py and FourPhonon, phonon Boltzmann transport with three-phonon scattering and randomly sampled four-phonon processes, after a fit of force constants to given forces (64 atoms, 75 three-phonon q-points): 13 min on 16 vCPUs (AMD EPYC).", "Together these used 7.8 vCPU-hours."]}}